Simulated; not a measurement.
{"formula": "ScPtIn", "space_group": "Pnma", "property": "plasma frequency and Fermi velocity", "method": {"name": "r²SCAN", "program": "The DFT code and BoltzTraP2 26.3.1", "known_error": "In our tests on 28 metals, its plasma frequencies missed the measured ones by 13% in the median and were mostly too high, most of all in the magnets Fe and FeSn, at 1.7 and 2.6 times the measured."}, "notes": ["BoltzTraP2 interpolated the bands from 400 irreducible k-points. The sums over the Fermi surface are at 300 K, without spin–orbit coupling. The plasma frequency is Drude's, unscreened. All electrons are taken to have one mean free path λ, which isn't calculated. Correlations that make electrons heavier are left out."], "structure": {"cell": {"a": 6.589, "b": 4.421, "c": 8.137}, "sites": [["Sc", "4c", 0.0265, 0.25, 0.1778], ["Pt", "4c", 0.2337, 0.25, 0.8857], ["In", "4c", 0.1543, 0.25, 0.5625]], "relaxed_in": "r²SCAN", "starting_structure": "a calculated one from the Alexandria database"}, "values": {"plasma_frequency_eV": 3.51, "rms_fermi_velocity_1e5_m_per_s": 4.26, "resistivity_times_mean_free_path_1e-16_ohm_m2": 18.5, "lowest_plasma_frequency_eV": 2.84, "highest_plasma_frequency_eV": 4.0, "resistivity_times_mean_free_path_along_best_axis_1e-16_ohm_m2": 15.1, "resistivity_times_mean_free_path_along_worst_axis_1e-16_ohm_m2": 26.7}, "ground_state": {"method": "r²SCAN", "program": "dft", "energy_above_hull_meV_per_atom": 36, "magnetic_order": "none"}, "notes_on_the_results": {"notes": ["The plasma frequency is 4.00 eV along a, 3.59 along b and 2.84 along c, with a root mean square of 3.51. On their own k-mesh, these sums have 0.51 states per eV and atom at the Fermi level.", "The resistivity times λ is 15.1 × 10⁻¹⁶ Ω m² along a, 17.1 along b and 26.7 along c, with a harmonic mean of 18.5.", "The remaining notes are on the crystal's structure and ground state.", "The crystal lies 36 meV per atom above another structure of this formula, one from the Materials Project in space group P-62m."]}, "run_times": {"this_property": ["r²SCAN single point with band energies, 5 runs (12 atoms, 200 k-points): from 6 s (bands at 69 k-points) to 26 s (bands at 320 k-points) on 16 vCPUs, summing to 78 s.", "BoltzTraP2, band interpolation and Boltzmann transport, 3 runs (12 atoms, 8 bands): from 4 s (69 irreducible k-points) to 8 s (400 irreducible k-points) on 4 vCPUs (Intel Xeon), summing to 16 s.", "Together these used 22 vCPU-minutes."]}}